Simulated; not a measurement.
{"formula": "MgFe2O4", "space_group": "Imma", "property": "the optical frequencies, with the atoms that move in each", "method": {"name": "lattice dynamics at Γ, starting from the crystal as relaxed in r²SCAN+D3", "program": "our DFT code", "run_in": "r²SCAN+D3", "as_run": ["Our DFT code calculated the vibrations at Γ from displacements in r²SCAN+D3, for the relaxed crystal, in its magnetic order."], "in_general": "The harmonic frequencies at the zone centre of the primitive cell are calculated in the ground state's own method and magnetic order, for a metal or an insulator. They leave out the longitudinal shift, anharmonicity and the rest of the zone, so they can't show that a crystal is stable. Against 15 or more crystals' measurements, r²SCAN's and HSE06's highest frequency was typically 2 or 3% off, more if soft. Our DFT code gives the force constants, or VASP the forces on displaced atoms, from which our own scripts take them. The scripts impose the crystal's symmetry and the acoustic sum rule, and find the modes.", "caveats": ["The real crystal is a cubic spinel that is mostly inverse, with Mg and Fe mixed on the octahedral sites. This is an ordered model of the wholly inverse one, in Imma, whose a and b axes lie at 45° to the cube's."]}, "notes": ["Our DFT code calculated the vibrations at Γ from displacements in r²SCAN+D3, for the relaxed crystal, in its magnetic order."], "caution": "Some of these results are doubtful; see the notes after them.", "structure": {"cell": {"a": 5.874, "b": 5.908, "c": 8.304}, "sites": [["Mg", "4a", 0, 0, 0], ["Fe", "4c", 0.25, 0.25, 0.25], ["Fe", "4e", 0, 0.25, 0.6205], ["O", "8h", 0, 0.0124, 0.2492], ["O", "8i", 0.2414, 0.25, 0.0125]], "relaxed_in": "r²SCAN+D3", "starting_structure": "a guess, made by putting its elements into the structure of NiFe2O4 from the Materials Project"}, "values": {"lowest_optical_vibration_at_Γ_in_cm⁻¹": 132, "highest_vibration_at_Γ_without_the_longitudinal_shift_in_cm⁻¹": 687}, "notes_on_the_results": {"notes": ["Optical vibrations at Γ in cm⁻¹, each with the element that has the largest share of its kinetic energy: 132 (87% Fe), 145 (75% Fe), 186 (54% Mg), 187 (92% Fe), 210 (78% Fe), 216 (78% Fe), 217 (79% Fe), 221 (69% Fe), 235 (45% Fe), 276 (54% Mg), 277 (62% Fe), 300 (80% O), 310 (100% O), 323 (100% O), 324 (100% O), 341 (100% O), 346 (99% O), 379 (52% O), 382 (47% O), 395 (68% O), 407 (72% O), 407 (56% Mg), 410 (49% O), 426 (48% Fe), 441 (57% Mg), 476 (88% O), 476 (86% O), 484 (87% O), 489 (71% Mg), 494 (94% O), 503 (86% O), 535 (84% O), 542 (84% O), 558 (92% O), 561 (85% O), 574 (93% O), 604 (92% O), 678 (98% O), 687 (100% O). In a polar crystal these are the transverse frequencies.", "Each element's frequency in cm⁻¹, if one of its atoms moved in every primitive cell, all in step, with the other atoms held, as a root mean square over sites and directions: Mg 366, Fe 282 and O 454. The root mean square of all the frequencies at Γ, with the three acoustic ones as zero, is 400 cm⁻¹."], "on_the_method": {"caveats": ["D3's coefficients change steeply with this crystal's size, which may have given it a false cell, energy, modulus or magnetic order."]}}, "run_times": {"this_calculation": ["Our DFT code, r²SCAN+D3 finite-difference Γ-point phonons with their ground state (14 atoms, 144 k-points, spin-polarised): 5.8 min on 16 vCPUs (AMD EPYC)."]}}